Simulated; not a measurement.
{"material": "amorphous SiO₂/largely crystalline HfO₂ with an oxide layer of 75% Nb and 25% Al", "family": "dipole layers between amorphous silica and largely crystalline hafnia", "design": {"dopant": "Nb", "codopant": "Al", "share": 25}, "added_cations_1e14_per_cm2": {"Al": 1.81, "Nb": 5.44}, "method": "Learned potentials made this structure. NEP89 quenched the two films, and PET-MAD relaxed them, and then, with every mass set to 25 u, melted the middle of the stack at 5000 K, held it at 3200 K for 4.5 ps, cooled it to 1400 K in 9 ps and then to 100 K, and relaxed it. r²SCAN at 500 eV (PAW, Γ point, dipole correction) then relaxed it for up to 12 steps, towards 0.12 eV/Å. Atoms tagged 0 stayed where the potentials put them, and those tagged 2 moved as one body. The undoped stacks' and crystalline oxides' values were calculated beforehand in the DFT code, with the same PAW files. A threshold shift is the vacuum step of a blank, which is the same stack with a layer of HfO₂, less this stack's.", "check_against_measurements": "This method missed its check: for six elements, differences between mean shifts were 0.32 V off, where 0.25 was allowed and predicting no change gives 0.44. That supports a large change's direction, and not its size. The other quantities are unchecked. Measured with Al alone, in other stacks: +40 mV for each 10¹⁴/cm² (Suarez-Segovia et al., IEEE Electron Device Letters), and +0.12 V for 0.56 nm of its oxide (Zheng et al., IEEE Transactions on Electron Devices, 2022). No measured shift was compared for Nb.", "limits": "There is no silicon channel, gate metal or fixed charge, and the layer was put at the interface by hand. The potentials have no explicit long-range electrostatics. PET-MAD's energies favour large dipoles more than r²SCAN's do, so it probably exaggerates differences between layers. The slab's free faces can set its gap. The melt's height is fixed by an assumed volume for each oxide, which the added thickness mostly repeats.", "note": "This is one small glass. Its step scatters from glass to glass by 0.6 to 1.2 V, depending on the layer, so only the mean of many is a prediction. A state's shares are as the DFT code divides it among the atoms, and another division would give other shares.", "zero_of_the_shifts": "The blank only adds HfO₂ to HfO₂, which should shift nothing, yet its vacuum step lies 0.26 ± 0.05 V from that of the stack with no layer, for an unknown cause. So the zero of these shifts is unsure by about that much, and those from the blank were mostly more negative than the measured ones. This layer's mean shift is negative from the blank and positive from the stack with no layer, so the calculation doesn't show which way it moves a threshold.", "threshold_shift_of_all_cells_V": {"mean": -0.023, "standard_error": 0.067, "cells": 127, "mean_from_the_stack_with_no_layer": 0.238}, "r2SCAN": {"vacuum_step_hafnia_less_silica_eV": -1.734, "slab_gap_eV": 3.625, "highest_filled_state_shares": {"O": 0.95, "Si": 0.0, "Hf": 0.03, "Nb": 0.02, "Al": 0.01}, "lowest_empty_state_shares": {"O": 0.3, "Si": 0.0, "Hf": 0.02, "Nb": 0.67, "Al": 0.0}, "threshold_shift_V": 0.784, "largest_force_left_eV_per_angstrom": 0.045, "dopants": {"Al": {"effective_coordination_number": 3.54, "oxygen_bond_angstrom": 1.73, "share_of_its_oxygens_on_Si": 0.12, "share_of_its_oxygens_on_Hf": 0.75}, "Nb": {"effective_coordination_number": 4.28, "oxygen_bond_angstrom": 1.888, "share_of_its_oxygens_on_Si": 0.23, "share_of_its_oxygens_on_Hf": 0.45}}, "Si_O_Si_bridges": 44, "oxygens_on_one_Si": 8, "O_O_bonds": 0}, "structure_from_the_learned_potentials": {"cell_angstrom": [10.5, 10.5, 29.0], "elements": "O O O O Si O O Si O O O Si O O Si O O Si O O O O O O O O O O Si O Si O Si O O Si O Si O O O O Si O Si O O Si O O Si Si Si O O Si O O O O O Si Si O Si Si O Si Si Si O O O O O O O O O O Hf Hf Hf Hf Hf O Hf O O Hf Hf O O O O O O O O Hf O O O Hf Hf O Hf O O Hf Hf O Hf O O Hf O O O O O O Hf O O Hf Hf Hf O O Hf Hf Hf O Hf O O O O O O O O O O O O O O O Nb O O O O O Nb O O Nb Nb Al Nb O O O O Nb O Al", "tags": "01000010101100001000110010110110011101110110101010101000111111100011011021212121222121112212122222112212122111122221211112211211211122221111122111111111111111111111111111", "positions_angstrom": [[1.927, 1.31, 7.418], [9.651, 1.29, 11.014], [3.949, 4.829, 5.647], [0.362, 1.265, 5.298], [1.901, 1.433, 5.786], [4.692, 8.739, 5.163], [7.792, 7.078, 12.525], [2.369, 4.428, 5.777], [0.066, 0.539, 13.599], [0.579, 6.617, 7.221], [0.083, 6.222, 11.952], [4.723, 4.932, 10.991], [9.398, 4.539, 6.998], [5.057, 4.369, 7.848], [8.849, 8.543, 5.843], [2.846, 0.21, 5.271], [0.956, 9.377, 11.562], [0.757, 1.27, 8.535], [10.086, 7.746, 5.122], [2.122, 8.178, 5.642], [6.935, 1.259, 10.787], [8.371, 5.254, 10.757], [7.41, 8.107, 5.21], [7.438, 3.297, 8.224], [5.242, 1.912, 8.834], [5.612, 6.641, 6.457], [4.719, 7.767, 9.048], [2.136, 7.951, 9.633], [5.364, 5.053, 6.417], [10.332, 3.752, 11.592], [3.336, 2.437, 12.221], [6.166, 9.104, 7.281], [8.04, 3.655, 6.746], [1.805, 2.066, 11.816], [0.086, 5.181, 9.35], [8.664, 8.433, 9.046], [9.86, 1.13, 7.73], [0.996, 9.837, 13.107], [4.352, 1.474, 11.407], [0.824, 2.514, 9.517], [2.357, 2.89, 5.224], [8.329, 9.945, 9.576], [7.383, 6.498, 11.096], [6.804, 4.389, 5.936], [0.378, 2.347, 11.075], [1.598, 4.3, 7.233], [2.362, 7.304, 13.993], [5.981, 8.136, 5.974], [3.826, 8.152, 11.547], [1.528, 5.65, 5.022], [5.422, 1.098, 10.237], [9.491, 1.085, 6.143], [5.914, 3.37, 8.755], [8.904, 10.156, 5.691], [3.611, 9.394, 7.469], [0.962, 7.053, 5.704], [3.851, 3.998, 12.02], [10.107, 8.097, 9.691], [7.554, 7.476, 9.783], [1.014, 10.343, 9.243], [5.711, 3.894, 10.253], [8.3, 0.369, 10.936], [3.57, 7.41, 10.108], [8.875, 8.168, 7.417], [4.966, 9.235, 8.36], [0.256, 5.11, 7.736], [5.833, 6.043, 11.395], [9.979, 5.149, 10.861], [3.306, 9.262, 5.87], [0.934, 8.947, 10.025], [5.149, 10.116, 9.681], [8.444, 2.309, 5.923], [2.587, 6.573, 23.915], [2.554, 0.107, 20.234], [2.583, 1.324, 23.918], [6.06, 7.731, 20.348], [6.085, 9.013, 23.974], [8.365, 3.298, 19.165], [4.332, 1.363, 21.964], [9.566, 8.023, 20.08], [9.585, 5.202, 22.444], [4.335, 2.616, 23.548], [0.836, 7.865, 23.546], [9.543, 4.385, 18.091], [7.834, 7.866, 23.546], [2.798, 2.645, 19.731], [0.653, 6.752, 19.844], [9.402, 8.994, 16.645], [7.834, 1.366, 21.963], [0.835, 2.615, 23.547], [0.911, 1.459, 19.848], [2.586, 9.014, 23.978], [9.812, 0.277, 20.277], [0.836, 4.087, 22.158], [0.831, 1.364, 21.962], [2.585, 3.764, 23.976], [9.584, 6.57, 23.916], [7.832, 6.615, 21.961], [5.75, 1.451, 16.261], [8.905, 10.005, 14.172], [6.083, 6.572, 23.916], [9.585, 3.761, 23.969], [2.358, 3.37, 16.66], [2.587, 10.452, 22.449], [7.885, 6.885, 19.821], [6.085, 1.323, 23.918], [6.085, 5.202, 22.445], [0.503, 3.15, 18.884], [8.593, 6.224, 17.931], [7.862, 7.771, 16.678], [4.421, 1.408, 19.906], [7.834, 9.338, 22.158], [6.085, 10.452, 22.448], [9.586, 9.01, 23.969], [6.086, 3.764, 23.973], [9.684, 9.59, 18.591], [4.333, 6.613, 21.959], [3.331, 2.388, 13.866], [8.206, 10.073, 12.334], [4.415, 0.176, 18.271], [9.547, 5.47, 20.289], [4.335, 4.086, 22.158], [4.334, 7.864, 23.546], [3.872, 8.131, 18.988], [6.041, 9.06, 16.806], [7.835, 2.616, 23.546], [2.529, 9.62, 18.268], [4.586, 6.383, 19.727], [4.335, 9.336, 22.159], [2.586, 5.627, 20.212], [2.307, 4.188, 18.552], [5.755, 9.136, 18.94], [9.586, 10.452, 22.446], [0.839, 9.338, 22.159], [2.585, 5.201, 22.446], [7.834, 4.088, 22.157], [1.046, 8.333, 18.649], [0.84, 5.559, 18.204], [6.862, 6.192, 15.52], [0.887, 0.352, 18.158], [9.082, 3.271, 16.524], [9.585, 1.32, 23.919], [0.834, 6.613, 21.961], [1.481, 4.865, 14.262], [7.738, 8.655, 18.625], [7.664, 8.502, 14.756], [6.046, 6.683, 18.037], [6.543, 3.764, 17.058], [5.751, 2.729, 19.86], [6.373, 5.208, 20.33], [3.738, 8.399, 13.392], [9.737, 6.365, 14.996], [3.106, 9.72, 16.354], [4.306, 4.926, 15.376], [8.315, 0.731, 17.88], [5.145, 7.286, 13.835], [5.663, 5.263, 16.742], [4.948, 9.847, 14.232], [8.132, 1.06, 15.12], [2.83, 3.868, 14.966], [0.474, 6.621, 13.793], [6.862, 7.17, 13.969], [4.887, 10.32, 15.997], [4.142, 5.061, 18.148], [3.562, 5.792, 10.254], [2.535, 9.959, 13.496], [5.919, 0.004, 20.346], [7.727, 1.949, 16.692], [0.098, 8.602, 13.825], [7.154, 3.562, 20.275]]}, "structure_after_r2SCAN": {"cell_angstrom": [10.5, 10.5, 29.0], "elements": "O O O O Si O O Si O O O Si O O Si O O Si O O O O O O O O O O Si O Si O Si O O Si O Si O O O O Si O Si O O Si O O Si Si Si O O Si O O O O O Si Si O Si Si O Si Si Si O O O O O O O O O O Hf Hf Hf Hf Hf O Hf O O Hf Hf O O O O O O O O Hf O O O Hf Hf O Hf O O Hf Hf O Hf O O Hf O O O O O O Hf O O Hf Hf Hf O O Hf Hf Hf O Hf O O O O O O O O O O O O O O O Nb O O O O O Nb O O Nb Nb Al Nb O O O O Nb O Al", "tags": "01000010101100001000110010110110011101110110101010101000111111100011011021212121222121112212122222112212122111122221211112211211211122221111122111111111111111111111111111", "positions_angstrom": [[1.927, 1.31, 7.418], [9.72, 1.28, 11.021], [3.949, 4.829, 5.647], [0.362, 1.265, 5.298], [1.901, 1.433, 5.786], [4.692, 8.739, 5.163], [7.928, 7.099, 12.493], [2.369, 4.428, 5.777], [0.251, 0.536, 13.562], [0.579, 6.617, 7.221], [0.243, 6.203, 11.931], [4.804, 4.927, 11.032], [9.398, 4.539, 6.998], [5.057, 4.369, 7.848], [8.849, 8.543, 5.843], [2.846, 0.21, 5.271], [1.072, 9.373, 11.534], [0.757, 1.27, 8.535], [10.086, 7.746, 5.122], [2.122, 8.178, 5.642], [6.997, 1.228, 10.799], [8.462, 5.236, 10.787], [7.41, 8.107, 5.21], [7.438, 3.297, 8.224], [5.278, 1.901, 8.844], [5.612, 6.641, 6.457], [4.756, 7.757, 9.04], [2.201, 7.932, 9.637], [5.364, 5.053, 6.417], [10.402, 3.734, 11.61], [3.429, 2.413, 12.237], [6.166, 9.104, 7.281], [8.04, 3.655, 6.746], [1.897, 2.079, 11.817], [0.133, 5.161, 9.35], [8.715, 8.415, 9.05], [9.86, 1.13, 7.73], [1.172, 9.827, 13.071], [4.429, 1.456, 11.409], [0.87, 2.501, 9.526], [2.357, 2.89, 5.224], [8.385, 9.917, 9.608], [7.474, 6.482, 11.096], [6.804, 4.389, 5.936], [0.453, 2.333, 11.091], [1.598, 4.3, 7.233], [2.56, 7.326, 14.032], [5.981, 8.136, 5.974], [3.933, 8.126, 11.56], [1.528, 5.65, 5.022], [5.489, 1.079, 10.236], [9.491, 1.085, 6.143], [5.919, 3.371, 8.751], [8.904, 10.156, 5.691], [3.611, 9.394, 7.469], [0.962, 7.053, 5.704], [3.957, 3.981, 12.076], [10.163, 8.076, 9.684], [7.614, 7.433, 9.762], [1.024, 10.326, 9.215], [5.749, 3.888, 10.253], [8.372, 0.354, 10.957], [3.633, 7.399, 10.124], [8.875, 8.168, 7.417], [4.966, 9.235, 8.36], [0.256, 5.11, 7.736], [5.935, 6.015, 11.432], [10.071, 5.134, 10.876], [3.306, 9.262, 5.87], [0.993, 8.932, 10.002], [5.184, 10.104, 9.681], [8.444, 2.309, 5.923], [2.863, 6.638, 23.876], [2.833, 0.164, 20.199], [2.859, 1.389, 23.879], [6.324, 7.792, 20.301], [6.361, 9.078, 23.935], [8.638, 3.351, 19.139], [4.608, 1.429, 21.925], [9.838, 8.083, 20.036], [9.861, 5.267, 22.405], [4.611, 2.682, 23.509], [1.112, 7.931, 23.506], [9.803, 4.429, 18.053], [8.11, 7.931, 23.506], [3.072, 2.693, 19.654], [0.925, 6.805, 19.8], [9.642, 9.04, 16.605], [8.11, 1.431, 21.924], [1.111, 2.681, 23.507], [1.19, 1.515, 19.804], [2.862, 9.079, 23.938], [10.088, 0.334, 20.237], [1.112, 4.152, 22.118], [1.107, 1.43, 21.923], [2.861, 3.83, 23.936], [9.86, 6.635, 23.877], [8.108, 6.681, 21.922], [5.995, 1.516, 16.237], [9.108, 10.025, 14.172], [6.359, 6.638, 23.877], [9.861, 3.827, 23.93], [2.596, 3.448, 16.619], [2.863, 10.517, 22.41], [8.157, 6.95, 19.792], [6.361, 1.389, 23.879], [6.361, 5.268, 22.406], [0.769, 3.22, 18.868], [8.843, 6.263, 17.91], [8.102, 7.805, 16.652], [4.697, 1.47, 19.863], [8.11, 9.404, 22.119], [6.361, 10.518, 22.409], [9.862, 9.075, 23.93], [6.362, 3.829, 23.933], [9.949, 9.646, 18.555], [4.609, 6.679, 21.92], [3.478, 2.33, 13.88], [8.321, 10.079, 12.368], [4.677, 0.244, 18.218], [9.825, 5.531, 20.257], [4.611, 4.152, 22.119], [4.61, 7.93, 23.507], [4.14, 8.193, 18.948], [6.289, 9.118, 16.761], [8.111, 2.682, 23.507], [2.792, 9.672, 18.231], [4.851, 6.454, 19.68], [4.611, 9.402, 22.12], [2.851, 5.684, 20.176], [2.562, 4.252, 18.508], [6.024, 9.203, 18.895], [9.862, 10.517, 22.407], [1.115, 9.404, 22.12], [2.861, 5.267, 22.406], [8.11, 4.154, 22.118], [1.316, 8.386, 18.614], [1.097, 5.623, 18.16], [7.106, 6.213, 15.491], [1.158, 0.415, 18.122], [9.347, 3.3, 16.496], [9.861, 1.385, 23.879], [1.11, 6.678, 21.922], [1.74, 4.877, 14.188], [7.999, 8.706, 18.588], [7.892, 8.51, 14.739], [6.294, 6.741, 17.984], [6.815, 3.822, 17.066], [6.023, 2.794, 19.879], [6.656, 5.274, 20.287], [3.915, 8.422, 13.405], [9.979, 6.331, 14.972], [3.357, 9.744, 16.317], [4.595, 4.894, 15.315], [8.559, 0.775, 17.855], [5.34, 7.34, 13.862], [5.905, 5.295, 16.71], [5.154, 9.904, 14.205], [8.365, 1.094, 15.103], [3.075, 3.885, 14.912], [0.69, 6.618, 13.759], [7.055, 7.199, 13.962], [5.13, 10.384, 15.962], [4.391, 5.132, 18.099], [3.635, 5.784, 10.308], [2.714, 9.978, 13.44], [6.178, 0.058, 20.31], [7.977, 1.997, 16.667], [0.298, 8.591, 13.807], [7.432, 3.633, 20.245]]}, "run_times": ["melt and quench of 2 cells with the learned potential PET-MAD, 64 runs (170 atoms): 2,141 to 6,332 s each on 4 vCPUs (AMD EPYC, Intel Xeon).", "r²SCAN relaxation, 128 runs (170 atoms): 119 to 1,205 s each on 16 vCPUs (AMD EPYC, Intel Xeon).", "HSE06 single point, 4 runs (170 atoms): 407 to 812 s each on 16 vCPUs (AMD EPYC)."]}